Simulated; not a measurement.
{"film": "TiSi2", "face": "C49-TiSi₂(021)", "precursor": "Ti(C6H6)2", "co_reactants": ["SiH3Cl"], "abbreviations": {"C6H6": "benzene, C6H6"}, "about": "A calculated cycle of thermal atomic layer deposition (ALD), in growth on one face of the film itself, so it says nothing of nucleation on another material. Its values are calculated, and use a measurement only where they say so. The precursor and the process may never have been tried, and volatility wasn't calculated. * marks an adsorbed species, (g) a gas and (s) a solid. Formulas show which atoms are joined, and no multiple bonds.", "caveat": "In rev-vdW-DF2's tests of this slab with Cl, CO and an adatom, a finer k-mesh than the energies' moved an energy of adsorption by up to 0.010 eV (0.7%), a wider cell (where the site was the same) by 0.01 eV (0.8%), and more held layers by 0.04 eV (3.3%), where the percentages are of those energies' mean size. By rev-vdW-DF2's static energies this ending would take up more Si even at the film's Si-poor limit, so a lone fragment here binds to a face that would probably be partly covered. The solid TiSi2 of a cycle's reactions is the usual form, against which this one's static energy is -0.015 eV an atom in rev-vdW-DF2. The film is taken to be this form of the crystal, though it may grow in another, or be amorphous.", "series": ["Thermal ALD on C49-TiSi₂(021) with SiH3Cl, in which the metal's precursor changes", "Thermal ALD on C49-TiSi₂(021) from Ti(C6H6)2, in which the co-reactant changes", "Thermal ALD from Ti(C6H6)2 and SiH3Cl, in which the film or its face changes"], "conditions": "Ti(C6H6)2 at 10 Pa for 2 s, then SiH3Cl at 100 Pa for 10 s, each followed by 5 s in vacuum.", "method": {"slab": "The slab was cut from the crystal at rev-vdW-DF2's lattice (a = 3.537, b = 13.585, c = 3.572 Å), and is 8.6 Å thick, with its lowest 56% of atoms held and Si outermost. In rev-vdW-DF2 it had the lowest surface energy, by only 0.1%, of 34 endings of 9 low-index faces that aren't polar, each in its smallest cell, at chemical potentials midway between those of the film's equilibria with its two neighbouring solids.", "dft": "Plane-wave PAW DFT in our DFT code. Each adsorbed fragment and each step was calculated alone on a slab about 11 to 14 Å wide. Learned potentials proposed poses and paths, and rev-vdW-DF2 gave the structures and the adsorbates' harmonic vibrations. r²SCAN+rVV10, optB88-vdW and RPBE are single points on those. optB88-vdW is close kin to rev-vdW-DF2, so their agreement shows little. RPBE has no dispersion, and can leave a molecule unbound on those structures, which acts as a false barrier to its landing, so its kinetics means little for bulky precursors.", "network": "The steps were listed by rule: the loss of each ligand, the scissions of small fragments, chosen transfers of H and of ligands, and the ways to volatile products. A step outside that list may be faster. A metal complex or silane that any of our cycles doses is taken only in the pose in which it lands, even where a step makes it on the face. Some have a form that is lower by 0.2 to about 2 eV, so such a step can be far too slow. A larger ligand breaks down only by the one or two routes that a rough search with the learned potential PET-MAD found easiest, and takes H in one order. That choice matters: for one Ru precursor, adding other cycles' carbon fragments cut the growth 7 to 600 times, and the precursor's own deposition thousands of times.", "rates": "Harmonic transition-state theory, on the adsorbates' own modes less a saddle's lowest, with those under 50 cm⁻¹ raised to that, and ideal gases with their full entropy. There's no tunnelling, and equivalent paths count once. Diffusion and a molecule's landing in its adsorbed state are assumed to have no barrier. An atom joins or leaves a solid, with no barrier, as a bare adatom. On a flat face a lone one usually lies well above the solid, so the last ligand may leave more easily at a real step or island. A metal atom can also do so with one of the face's O, as at a kink, and in a further run with one halogen. Either can give etching, which may or may not be real. Where DFT's layers of a compound film's own elements, or of Al or Zn, gather into islands, atoms also pass straight between those and the solids, which can speed etching as well as growth, though a step's values are a lone adatom's. Other atoms first have to leave theirs.", "simulation": "Our own mean-field rate equations, with 15 sites a nm² and nothing fitted to measurements, ran from the clean face for up to 100 cycles. Residues can go on building up for thousands, so even a growth that isn't marked as still changing may later fall, or stop. By-products never return, one with a metal, Si or B but no C or H leaves no faster than its vapour pressure in that functional allows (where it isn't also a reactant, and the calculated solids and 100 Pa of O2 can make it up; RPBE's is often many powers of ten above the others', and can give false etching), and the face keeps its structure. In a cycle, residues stay on top and block the face, and a solid that their chemical potentials favour is only noted. The precursor was also run by itself, on the steps that all its cycles on this face share, and once more with its metal's carbides, nitrides, oxides and phosphides free to grow and one atomic layer of the film within reach. Any carbon of its own can also become graphite, with no barrier, in a third such run, and in no other. In those three its own O, and its N except on a nitride, are crowded as its other fragments are. No other solid has a surface of its own, so the model can miss the growth of an oxide that ends a real window. The cycles ended sooner only where they repeated exactly, or were very slow to integrate. Any others are marked as still changing if their deposit varied by over 5% plus 0.005 atoms a nm² in the last 30, unless they swing. A swing's mean can depend on the time steps. The metal and each calculated compound of the film's two elements can grow, with no barrier to nucleation or to mixing, though a bare metal atom reaches a compound only through its pure solid, and one atomic layer of the earlier film can react in each cycle, or in the whole of a reactant's run by itself. Many windows rest on that depth. Si or B that nothing takes up stays adsorbed, so its dose limits itself by assumption. Bare foreign adatoms that are under 1e-20 a site name no solid, unless the face also holds islands of them, or bare carbon chains.", "crowding": "A fragment's binding weakens as in DFT's layers of it, or of one with the same two or more atoms other than H, and steeply beyond the densest, which a small cell can make too sharp for a large ligand. Any other, and NH3, is raised by the layer's spreading pressure times its van der Waals footprint, and if it's volatile by at most its binding. Any attraction in DFT's layers is left out, unless single atoms gather into islands. A gas with a calculated vapour pressure counts as volatile above 1e-4 Pa, a sharp switch that can itself start or stop the growth. Only this cycle's own layers lend their curves, so another cycle on this face may crowd the same fragment differently. A molecule that may lie on top of the layer takes almost no room, so one that evaporates slowly can pile up past a layer. A metal complex's saddle is raised as its reactants are, and any other by the mean of its two sides. There are no hydrogen bonds between unlike species, so NH3 and H2O are hindered too much. In 5678 of our rev-vdW-DF2 calculations of a fragment or a saddle in a layer of another, made after this rule was chosen, the mean rise was 0.52 eV, and 0.80 eV by this rule, whose mean error was 0.50 eV (77% of the rises' mean size). 40% of those layers were of O, CO, Cl or F, and 75% on pure metals. A full layer can jam, since a step's products need their whole size in it, which can give a false lack of growth. Growth can be very sensitive to those sizes: making one residue 7% smaller cut one cycle's a hundredfold, and giving fragments that differ only in H their own sizes, in place of one, moved some onsets by over 200 K, in several functionals alike. The model also assumes that H crowds only H, that bare metal atoms crowd only each other, that a co-reactant's own O, N, halogen, Si, B, Al or Zn species crowd only each other (but for O beside a halide or oxide precursor), and that all the rest crowd each other. In DFT's layers those groups do crowd each other. The assumption stands in for a real layer's defects and for reactions on top of it, so the groups' amounts can add up to more than a real face holds. One further run has a single group. Where a layer was calculated in two cells, and its lone fragment binds more strongly in the wider one than in the narrower, that gain is left out, as is any smaller repulsion."}, "checks_against_measurements": ["This model missed our pass mark against published processes (70% of each outcome right, and temperatures within 50 K, better than guessing their median and 75% in order). So did an earlier version, whose cases guided its changes. It ran at its own doses, on flat faces, and is fitted to no case, but wasn't built blind to any. Growth counted, self-limited or not, at any temperature that the paper tried, unless one foreign solid stayed favoured. The figures are rev-vdW-DF2's. Its new cases are too few for a pass. Of 6 processes that grew the metal, it grew it in 3, but all of those are just old cases with one more dose. In 6 that grew an oxide or a nitride, it grew no metal, but nothing else either. For 7 precursors, its temperatures of decomposition were a mean 219 K from the published ones (42% of the absolute temperature; +162 K with its sign), or 120 K (23%; +40 K) if their carbon can become graphite, against 85 K for guessing their median. Many of the published ones are only upper bounds, and one is disputed. On the old cases, which are no test of the changes, it grew the metal in 19 of the 24 that did (RPBE in 4, and rev-vdW-DF2 in 2 if every adsorbate crowds every other), and wrongly in 3 of the 11 that didn't. It was off by 78 K (16%; +58 K) in 18 lowest reported temperatures of growth, against 47 K for guessing, and by 267 K (50%; +255 K) in 8 of decomposition, or 126 K (24%; +37 K) with graphite, against 86 K. Temperatures outside 50 to 650 °C count as those ends, and without graphite 9 of the 15 precursors didn't decompose below 650 °C. Most of the processes that grew the metal burn the ligands of Ru, Rh or Ir, and none confirms the model's growth from a chloride, or of a silicide or an aluminide.", "The model also missed our pass mark on published processes for Co, Cu, Ni, Pt, W and four nitrides, with no silicide or aluminide among them. They were listed beforehand, but the model was then changed after runs on closely related cycles, and a few weren't calculated. In rev-vdW-DF2 it grew the metal in 13 of 15 that did (7 if every adsorbate crowds every other, and 4 in RPBE), though two of those were only a Cu precursor's own decomposition. The count stayed at 13 until more of nitrogen's steps were added, which made it 14, but that came after these results had been seen, so the gain is no test. It grew the metal in just 2 of 12 more that had been set aside as poorer tests. It grew a conducting nitride in 2 of 10 that did, and only from 450 °C. Of 28 that gave an oxide, another nitride or nothing, it wrongly grew the conductor in 11 (4 with that crowding), and nothing in 14. With O₂ or O₃ as the only co-reactant, all 12 processes of Co, Cu, Ni and W really gave oxides, but it gave the metal in 7. It was off by a mean 122 K (23% of the absolute temperature; +89 K with its sign) in 11 lowest reported temperatures of growth, most of all on the nitrides, against 79 K for guessing their median. In 11 temperatures of decomposition, many only bounds and none on Cu or Ni, it was off by 264 K (51%; +264 K), or 135 K (26%; +84 K) with graphite, against 66 K. Those figures count as 650 °C the 2 that didn't grow below that, and the 7 that didn't decompose (1 with graphite).", "Against the tabulated enthalpies of 26 whole reactions of 12 precursors (halides, carbonyls and RuO₄), for each molecule of precursor, the mean absolute error was 1.57 eV (47% of the mean size) in rev-vdW-DF2, 1.59 (47%) in r²SCAN+rVV10, 1.94 (57%) in optB88-vdW and 1.76 (52%) in RPBE. Every one was too far uphill in every method, so the methods' spread doesn't show this error. VASP repeated three of them in all but RPBE, and was a further 0.05 to 0.36 eV uphill (2% to 13% of the error). In rev-vdW-DF2, 93 differences between them of over 0.3 eV (5.1 on average) were 15% off, and 95% had the right sign. So rev-vdW-DF2 missed our pass mark (0.5 eV and 15%). For 3 that burn two precursors' ligands, the mean absolute error was 5.53 eV (8.9% of the mean size) in rev-vdW-DF2, 4.46 (7.1%) in r²SCAN+rVV10, 5.67 (9.1%) in optB88-vdW and 4.88 (7.8%) in RPBE. So rev-vdW-DF2 missed our pass mark (the same).", "Against 15 barriers of small molecules on Ru, Rh, Ir and NiAl, derived from measurements (three are those of functionals that match molecular beams, one of them RPBE), the mean absolute error was 0.41 eV (46% of the mean size) in rev-vdW-DF2, 0.50 (55%) in r²SCAN+rVV10, 0.35 (39%) in optB88-vdW and 0.16 (18%) in RPBE. On average rev-vdW-DF2 put the 7 from the gas 0.56 eV (77%) too low, the 5 splittings on the surface 0.29 eV (31%) too low and the 3 recombinations 0.28 eV (22%) too high. In rev-vdW-DF2, 29 differences between them of over 0.2 eV (0.87 on average) were 58% off, and 86% had the right sign. So rev-vdW-DF2 missed our pass mark (0.2 eV and 25%, with differences under 50% off and 85% right in sign). RPBE met it. Trends between faces are barely tested. No measured case had a halogen, a precursor or a large ligand, or was on Mo or a silicide.", "Against 9 binding energies of H, O and small molecules on Ru, Rh and Ir, derived from measurements, the mean absolute error was 0.33 eV (29% of the mean size) in rev-vdW-DF2, 0.49 (43%) in r²SCAN+rVV10, 0.33 (29%) in optB88-vdW and 0.29 (25%) in RPBE. In rev-vdW-DF2, all of them were too strong. RPBE's error is mostly that of NH₃ and two alkanes, which it binds too weakly or not at all. In rev-vdW-DF2, 7 differences between them of over 0.2 eV (0.61 on average) were 25% off, and 100% had the right sign. So rev-vdW-DF2 missed our pass mark (0.2 eV and 25%, with differences under 50% off and 85% right in sign). Trends between faces are barely tested. No measured case had a halogen, a precursor or a large ligand, or was on Mo or a compound."], "this_network": {"fragments": 74, "steps": {"with a saddle": 87, "with no saddle on their lowest proposed path": 1, "with an estimated top": 2, "dropped, since a fragment of theirs falls apart by itself": 1}, "layers": 13}, "how_steps_are_given": "Each functional's list is the reaction energy and the barrier (electronic, in eV), and log10 of the rate constant per second at 200, 300 and 400 °C. All are for the bare face, and count from reactants that lie apart, so crowding changes them. A rate is the constant times each reactant's coverage, and a landing's is for one site at its dose's pressure. The bonds and the prefactor are rev-vdW-DF2's, and the prefactor goes with the electronic barrier at 300 °C. The lists of fastest steps rank only scissions, chosen transfers and desorption, and not additions or most other reverse steps, which may be faster.", "cycle": {"simulation": "rev-vdW-DF2's at 550 °C", "outcome": "self-limited growth, with solid C favoured", "its last cycle's balance for each Ti atom, to two figures, without traces but with side reactions, which an endless supply of gas can make huge": "Ti(C6H6)2(g) + 4 SiH3Cl(g) → TiSi2(s) + 1.1 C6H6(g) + 2 SiCl2(g) + 2.9 C2H2(g) + 6 H2(g)", "route": "One closed route along that cycle's net flows, for one unit of TiSi2. Others run beside it, so its net reaction needn't be the balance.", "net": {"reaction": "Ti(C6H6)2(g) + 4 SiH3Cl(g) → TiSi2(s) + C6H6(g) + 2 SiCl2(g) + 3 C2H2(g) + 6 H2(g)", "electronic energy, and free energy at 200, 300 and 400 °C with each gas at 1 bar, in eV": {"rev-vdW-DF2": [7.81, 2.72, 1.77, 0.81], "r²SCAN+rVV10": [8.98, 3.89, 2.94, 1.98], "optB88-vdW": [8.0, 2.91, 1.96, 1.0], "RPBE": [7.16, 2.07, 1.12, 0.16]}, "agreement": "The functionals agree on the sign at 300 °C, where they differ by up to 1.82 eV, or 93% of its mean size.", "by_other_methods": {"about": "Enthalpy at 298 K, partly from measurement. The gases and the solid's free atoms are in each method, in Gaussians, with rev-vdW-DF2's vibrations. The atoms condense by their elements' measured enthalpies of sublimation (CRC Handbook, 2000), and a compound forms from its elements in rev-vdW-DF2. It has no spin–orbit coupling, whose lowering of a heavy atom would put deposition further downhill. No rate or simulation uses it. Against the tabulated enthalpies of 12 reductions of gaseous halides and oxides by H₂, the mean absolute error was 0.46 eV (20% of the mean size) in ωB97M-V, 0.55 (23%) in ωB97M(2) and 0.35 (15%) in CCSD(T). So ωB97M-V missed our pass mark (0.5 eV and 15%). On the 26 reactions by which the slabs' methods were checked, the mean absolute error was 0.72 eV (21% of the mean size) in ωB97M-V, 0.85 (25%) in ωB97M(2) and 0.32 (9.4%) in CCSD(T). On the 3 that burn ligands, the mean absolute error was 1.68 eV (2.7% of the mean size) in ωB97M-V, 1.68 (2.7%) in ωB97M(2) and 0.32 (2.1%) in CCSD(T) (on the 1 that gave a value). No scored case had Rh or Ir.", "enthalpy_at_25_°C_eV": {"CCSD(T)": 7.14, "ωB97M-V": 6.46, "ωB97M(2)": 7.26}}}, "doses": [{"dose": "Ti(C6H6)2", "sum": "Ti(C6H6)2(g) + 1/2 C2* + 2 Si* → TiSi2(s) + C6H6(g) + 2 C2H2(g) + CHCC* + 1/2 H2(g)", "steps": [{"step": "Ti(C6H6)2(g) → Ti(C6H6)2*", "rev-vdW-DF2": [-0.89, 0.0, 3.8, 3.7, 3.7], "r²SCAN+rVV10": [-0.98, 0.0, 3.8, 3.7, 3.7], "optB88-vdW": [-1.01, 0.0, 3.8, 3.7, 3.7], "RPBE": [0.12, 0.12, -2.5, -1.9, -1.5]}, {"step": "Ti(C6H6)2* → Ti(C6H6)* + C6H6*", "note": "Its top isn't a converged saddle, but is held where a learned potential's was.", "rev-vdW-DF2": [-2.13, 0.21, 10.3, 10.7, 10.9], "r²SCAN+rVV10": [-2.24, 0.14, 11.1, 11.3, 11.5], "optB88-vdW": [-2.12, 0.21, 10.3, 10.7, 11.0], "RPBE": [-1.99, 0.31, 9.2, 9.8, 10.2], "log10_prefactor": 12.5}, {"step": "Ti(C6H6)* → Ti(cyclo[CCHCHCHCHCH])* + H*", "rev-vdW-DF2": [0.39, 2.0, -6.8, -3.5, -1.1], "r²SCAN+rVV10": [0.36, 2.1, -7.9, -4.3, -1.8], "optB88-vdW": [0.42, 2.09, -7.8, -4.2, -1.7], "RPBE": [0.51, 2.14, -8.3, -4.7, -2.1], "bonds_at_the_saddle": "C–H 1.62 Å", "log10_prefactor": 14.1}, {"step": "Ti(cyclo[CCHCHCHCHCH])* → Ti* + cyclo[CCHCHCHCHCH]*", "rev-vdW-DF2": [0.94, -8.2, -4.5, -1.8], "r²SCAN+rVV10": [0.95, 2.14, -9.3, -5.4, -2.6], "optB88-vdW": [0.86, 1.95, -7.3, -3.7, -1.2], "RPBE": [0.76, 2.07, -8.5, -4.7, -2.0], "bonds_at_the_saddle": "Ti–C 2.40 Å", "log10_prefactor": 13.5}, {"step": "C6H6* → C6H6(g)", "rev-vdW-DF2": [0.49, 0.49, 10.6, 11.3, 11.8], "r²SCAN+rVV10": [0.51, 0.51, 10.4, 11.1, 11.6], "optB88-vdW": [0.58, 0.58, 9.6, 10.5, 11.1], "RPBE": [-0.18, 0.0, 13.0, 13.1, 13.1], "log10_prefactor": 15.6}, {"step": "cyclo[CCHCHCHCHCH]* → CHCHCHCHCHC*", "rev-vdW-DF2": [0.36, 1.13, 1.0, 2.9, 4.2], "r²SCAN+rVV10": [0.25, 1.21, 0.2, 2.2, 3.7], "optB88-vdW": [0.48, 1.26, -0.4, 1.8, 3.3], "RPBE": [0.85, 1.67, -4.7, -1.8, 0.2], "bonds_at_the_saddle": "C–C 2.15 Å", "log10_prefactor": 12.8}, {"step": "CHCHCHCHCHC* → CHCHCCHCHC* + H*", "rev-vdW-DF2": [-0.63, 0.7, 7.0, 8.1, 8.9], "r²SCAN+rVV10": [-0.63, 0.85, 5.5, 6.8, 7.8], "optB88-vdW": [-0.6, 0.71, 7.0, 8.1, 8.9], "RPBE": [-0.31, 0.79, 6.1, 7.4, 8.3], "bonds_at_the_saddle": "C–H 1.57 Å", "log10_prefactor": 14.3}, {"step": "CHCHCCHCHC* → CCHCHCCHC* + H*", "rev-vdW-DF2": [0.5, 0.89, 5.7, 7.1, 8.2], "r²SCAN+rVV10": [0.45, 0.9, 5.6, 7.1, 8.1], "optB88-vdW": [0.47, 0.9, 5.6, 7.0, 8.1], "RPBE": [0.35, 0.75, 7.2, 8.4, 9.2], "bonds_at_the_saddle": "C–H 1.59 Å", "log10_prefactor": 15.0}, {"step": "CCHCHCCHC* → CCHCHC* + CHC*", "rev-vdW-DF2": [0.37, 1.13, 1.1, 3.1, 4.5], "r²SCAN+rVV10": [0.36, 1.37, -1.5, 1.0, 2.7], "optB88-vdW": [0.41, 1.26, -0.3, 1.9, 3.5], "RPBE": [0.43, 1.43, -2.1, 0.4, 2.2], "bonds_at_the_saddle": "C–C 2.11 Å", "log10_prefactor": 13.0}, {"step": "CCHCHC* → CHCHC* + C*", "rev-vdW-DF2": [-0.46, 1.37, -1.1, 1.4, 3.2], "r²SCAN+rVV10": [-0.46, 1.48, -2.2, 0.5, 2.4], "optB88-vdW": [-0.51, 1.33, -0.6, 1.8, 3.5], "RPBE": [-0.29, 1.39, -1.3, 1.2, 3.0], "bonds_at_the_saddle": "C–C 2.14 Å", "log10_prefactor": 13.5}, {"step": "CHCHC* → CHCC* + H*", "rev-vdW-DF2": [0.44, 1.53, -1.4, 1.2, 3.0], "r²SCAN+rVV10": [0.39, 1.6, -2.2, 0.5, 2.4], "optB88-vdW": [0.44, 1.59, -2.0, 0.7, 2.6], "RPBE": [0.52, 1.63, -2.5, 0.3, 2.2], "bonds_at_the_saddle": "C–H 1.34 Å", "log10_prefactor": 14.6}, {"step": "2 C* → C2*", "times": "1/2", "rev-vdW-DF2": [0.84, 1.72, -5.1, -1.9, 0.3], "r²SCAN+rVV10": [0.97, 1.95, -7.5, -3.9, -1.4], "optB88-vdW": [0.97, 1.79, -5.8, -2.5, -0.2], "RPBE": [0.67, 1.69, -4.8, -1.6, 0.5], "bonds_at_the_saddle": "C–C 1.94 Å", "log10_prefactor": 13.2}, {"step": "C2* + H* → CHC*", "rev-vdW-DF2": [-0.37, 0.89, 4.1, 5.8, 6.9], "r²SCAN+rVV10": [-0.26, 1.03, 2.7, 4.5, 5.9], "optB88-vdW": [-0.4, 0.88, 4.2, 5.8, 6.9], "RPBE": [-0.35, 0.99, 3.0, 4.9, 6.1], "bonds_at_the_saddle": "C–H 1.50 Å", "log10_prefactor": 13.6}, {"step": "CHC* + H* → C2H2*", "times": "2", "rev-vdW-DF2": [-0.1, 0.41, 8.8, 9.5, 10.0], "r²SCAN+rVV10": [-0.15, 0.45, 8.3, 9.1, 9.7], "optB88-vdW": [-0.12, 0.44, 8.4, 9.2, 9.7], "RPBE": [-0.25, 0.41, 8.7, 9.5, 10.0], "bonds_at_the_saddle": "C–H 1.56 Å", "log10_prefactor": 13.1}, {"step": "C2H2* → C2H2(g)", "times": "2", "rev-vdW-DF2": [2.42, 2.42, -7.8, -3.4, -0.4], "r²SCAN+rVV10": [2.62, 2.62, -9.9, -5.2, -1.9], "optB88-vdW": [2.34, 2.34, -6.9, -2.7, 0.2], "RPBE": [1.76, 1.76, -0.8, 2.3, 4.5], "log10_prefactor": 17.8}, {"step": "2 H* → H2*", "times": "1/2", "note": "Its top is the highest of several saddles.", "rev-vdW-DF2": [0.77, 0.95, 3.6, 5.5, 6.8], "r²SCAN+rVV10": [0.99, 1.16, 1.5, 3.7, 5.3], "optB88-vdW": [0.72, 0.92, 4.0, 5.9, 7.1], "RPBE": [0.57, 0.84, 4.9, 6.5, 7.7], "bonds_at_the_saddle": "H–H 0.77 Å", "log10_prefactor": 13.9}, {"step": "H2* → H2(g)", "times": "1/2", "rev-vdW-DF2": [0.05, 0.05, 11.1, 11.0, 11.0], "r²SCAN+rVV10": [0.04, 0.04, 11.2, 11.1, 11.0], "optB88-vdW": [0.06, 0.06, 11.0, 10.9, 10.9], "RPBE": [-0.01, 0.0, 11.7, 11.5, 11.4], "log10_prefactor": 11.5}, {"step": "Ti* → Ti(s)", "reaction_energy_eV": {"rev-vdW-DF2": 0.47, "r²SCAN+rVV10": 0.6, "optB88-vdW": 0.43, "RPBE": 0.49}}, {"step": "1/2 Ti(s) + Si* → 1/2 TiSi2(s)", "times": "2", "reaction_energy_eV": {"rev-vdW-DF2": -0.81, "r²SCAN+rVV10": -0.82, "optB88-vdW": -0.71, "RPBE": -0.78}}]}, {"dose": "SiH3Cl", "sum": "4 SiH3Cl(g) + CHCC* → 2 SiCl2(g) + C2H2(g) + 11/2 H2(g) + 1/2 C2* + 2 Si*", "steps": [{"step": "SiH3Cl(g) → SiH3Cl*", "times": "4", "rev-vdW-DF2": [-0.41, 0.0, 5.0, 5.0, 4.9], "r²SCAN+rVV10": [-0.4, 0.0, 5.0, 5.0, 4.9], "optB88-vdW": [-0.39, 0.0, 5.0, 5.0, 4.9], "RPBE": [0.22, 0.22, -0.8, -0.2, 0.3]}, {"step": "CHCC* → C2* + CH*", "rev-vdW-DF2": [0.15, 1.49, -2.3, 0.4, 2.2], "r²SCAN+rVV10": [0.05, 1.68, -4.3, -1.3, 0.8], "optB88-vdW": [0.21, 1.51, -2.5, 0.2, 2.1], "RPBE": [0.09, 1.6, -3.4, -0.6, 1.4], "bonds_at_the_saddle": "C–C 2.12 Å", "log10_prefactor": 13.5}, {"step": "SiH3Cl* → SiH2Cl* + H*", "times": "4", "rev-vdW-DF2": [-0.99, 0.14, 11.4, 11.5, 11.6], "r²SCAN+rVV10": [-1.17, 0.14, 11.3, 11.5, 11.6], "optB88-vdW": [-0.94, 0.19, 10.8, 11.1, 11.3], "RPBE": [-0.86, 0.23, 10.4, 10.7, 11.0], "bonds_at_the_saddle": "Si–H 1.75 Å", "log10_prefactor": 12.7}, {"step": "SiH2Cl* → SiHCl* + H*", "times": "4", "rev-vdW-DF2": [-0.15, 0.53, 8.1, 9.0, 9.6], "r²SCAN+rVV10": [-0.27, 0.63, 7.1, 8.2, 8.9], "optB88-vdW": [-0.11, 0.55, 7.9, 8.8, 9.5], "RPBE": [-0.19, 0.59, 7.5, 8.5, 9.2], "bonds_at_the_saddle": "Si–H 2.23 Å", "log10_prefactor": 13.7}, {"step": "SiHCl* → SiCl* + H*", "times": "4", "rev-vdW-DF2": [-0.48, 0.24, 11.1, 11.5, 11.7], "r²SCAN+rVV10": [-0.5, 0.36, 9.9, 10.5, 10.9], "optB88-vdW": [-0.36, 0.36, 9.8, 10.4, 10.8], "RPBE": [-0.42, 0.31, 10.4, 10.9, 11.2], "bonds_at_the_saddle": "Si–H 2.17 Å", "log10_prefactor": 13.6}, {"step": "SiCl* → Cl* + Si*", "times": "2", "rev-vdW-DF2": [-0.18, 0.71, 5.0, 6.3, 7.2], "r²SCAN+rVV10": [-0.22, 0.82, 3.9, 5.4, 6.4], "optB88-vdW": [-0.23, 0.74, 4.7, 6.0, 7.0], "RPBE": [0.05, 0.78, 4.3, 5.7, 6.7], "bonds_at_the_saddle": "Si–Cl 2.57 Å", "log10_prefactor": 12.6}, {"step": "SiCl* + Cl* → SiCl2*", "times": "2", "rev-vdW-DF2": [0.72, 1.12, 0.7, 2.8, 4.3], "r²SCAN+rVV10": [0.73, 1.32, -1.5, 1.0, 2.7], "optB88-vdW": [0.6, 1.06, 1.4, 3.3, 4.7], "RPBE": [0.56, 1.22, -0.4, 1.9, 3.5], "bonds_at_the_saddle": "Si–Cl 2.38 Å", "log10_prefactor": 12.6}, {"step": "SiCl2* → SiCl2(g)", "times": "2", "rev-vdW-DF2": [2.13, 2.13, -4.8, -1.1, 1.5], "r²SCAN+rVV10": [2.53, 2.53, -9.1, -4.6, -1.5], "optB88-vdW": [2.08, 2.08, -4.3, -0.7, 1.9], "RPBE": [1.49, 1.49, 2.0, 4.5, 6.3], "log10_prefactor": 17.6}, {"step": "C2* → 2 C*", "times": "1/2", "rev-vdW-DF2": [-0.84, 0.88, 4.4, 6.0, 7.1], "r²SCAN+rVV10": [-0.97, 0.98, 3.3, 5.1, 6.4], "optB88-vdW": [-0.97, 0.83, 4.9, 6.4, 7.5], "RPBE": [-0.67, 1.02, 2.9, 4.7, 6.0], "bonds_at_the_saddle": "C–C 1.94 Å", "log10_prefactor": 13.7}, {"step": "CH* + C* → CHC*", "rev-vdW-DF2": [0.67, 1.46, -2.6, 0.1, 2.0], "r²SCAN+rVV10": [0.9, 1.62, -4.4, -1.4, 0.7], "optB88-vdW": [0.71, 1.52, -3.3, -0.5, 1.5], "RPBE": [0.62, 1.4, -2.0, 0.6, 2.4], "bonds_at_the_saddle": "C–C 1.98 Å", "log10_prefactor": 12.9}, {"step": "CHC* + H* → C2H2*", "values": "as above"}, {"step": "C2H2* → C2H2(g)", "values": "as above"}, {"step": "2 H* → H2*", "times": "11/2", "values": "as above"}, {"step": "H2* → H2(g)", "times": "11/2", "values": "as above"}]}]}, "competing_reactions": {"fastest_steps_of_each_reactant_and_ligand": {"Ti(C6H6)2*": [{"step": "Ti(C6H6)2* → Ti(C6H6)* + C6H6*", "values": "as above"}, {"step": "Ti(C6H6)2* → Ti(C6H6)2(g)", "rev-vdW-DF2": [0.89, 0.89, 8.4, 9.8, 10.8], "r²SCAN+rVV10": [0.98, 0.98, 7.4, 9.0, 10.1], "optB88-vdW": [1.01, 1.01, 7.1, 8.7, 9.9], "RPBE": [-0.12, 0.0, 13.0, 13.1, 13.1], "log10_prefactor": 17.6}, {"step": "Ti(C6H6)2* → Ti(cyclo[CCHCHCHCHCH])(C6H6)* + H*", "rev-vdW-DF2": [-1.4, 0.46, 8.1, 8.7, 9.2], "r²SCAN+rVV10": [-1.56, 0.45, 8.1, 8.7, 9.2], "optB88-vdW": [-1.35, 0.55, 7.0, 7.8, 8.4], "RPBE": [-0.73, 1.11, 1.1, 3.0, 4.3], "bonds_at_the_saddle": "C–H 1.70 Å", "log10_prefactor": 12.7}], "SiH3Cl*": [{"step": "SiH3Cl* → SiH3Cl(g)", "rev-vdW-DF2": [0.41, 0.41, 12.1, 12.7, 13.1], "r²SCAN+rVV10": [0.4, 0.4, 12.1, 12.7, 13.1], "optB88-vdW": [0.39, 0.39, 12.3, 12.8, 13.1], "RPBE": [-0.22, 0.0, 13.0, 13.1, 13.1], "log10_prefactor": 16.2}, {"step": "SiH3Cl* → SiH3* + Cl*", "note": "In DFT further bonds parted beyond its top.", "rev-vdW-DF2": [-1.29, 0.07, 11.9, 11.9, 11.9], "r²SCAN+rVV10": [-1.44, 0.1, 11.5, 11.6, 11.7], "optB88-vdW": [-1.24, 0.14, 11.1, 11.2, 11.3], "RPBE": [-1.02, 0.17, 10.7, 10.9, 11.1], "bonds_at_the_saddle": "Si–Cl 2.23 Å", "log10_prefactor": 12.5}, {"step": "SiH3Cl* → SiH2Cl* + H*", "values": "as above"}], "C6H6*": [{"step": "C6H6* → C6H6(g)", "values": "as above"}, {"step": "C6H6* → cyclo[CCHCHCHCHCH]* + H*", "rev-vdW-DF2": [-0.36, 1.11, 1.9, 3.7, 5.0], "r²SCAN+rVV10": [-0.51, 1.12, 1.8, 3.6, 4.9], "optB88-vdW": [-0.28, 1.25, 0.4, 2.5, 3.9], "RPBE": [-0.01, 1.47, -1.9, 0.6, 2.3], "bonds_at_the_saddle": "C–H 1.54 Å", "log10_prefactor": 13.5}]}, "the_precursor_alone": {"about": "One dose and purge of the precursor on the clean face at 400 °C, in rev-vdW-DF2's simulation.", "gases_given_off_less_taken_up_per_nm2": {"Ti(C6H6)2(g)": -2.8, "C6H6(g)": 2.8, "H2(g)": 0.84}, "left_on_each_nm2": {"Si*": 3.8, "Ti(C6H6)*": 1.5, "Ti(cyclo[CCHCHCHCHCH])*": 1.2, "C*": 0.17, "CHCC*": 0.15}, "one_of_its_routes": "Ti(C6H6)2(g) → Ti(C6H6)* + C6H6(g)", "steps": [{"step": "Ti(C6H6)2(g) → Ti(C6H6)2*", "values": "as above"}, {"step": "Ti(C6H6)2* → Ti(C6H6)* + C6H6*", "values": "as above"}, {"step": "C6H6* → C6H6(g)", "values": "as above"}]}, "by_thermodynamics": {"about": "Each reactant's most favourable overall reaction by itself or with the film, whatever its rate, among the calculated solids and this network's gases, by rev-vdW-DF2's free energy at 300 °C.", "Ti(C6H6)2": {"reaction": "11/3 TiSi2(s) + Ti(C6H6)2(g) → 22/3 SiC(s) + 14/3 TiC(s) + 6 H2(g)", "electronic energy, and free energy at 200, 300 and 400 °C with each gas at 1 bar, in eV": {"rev-vdW-DF2": [-7.34, -10.82, -11.26, -11.71], "r²SCAN+rVV10": [-8.46, -11.94, -12.38, -12.83], "optB88-vdW": [-8.57, -12.06, -12.5, -12.94], "RPBE": [-3.39, -6.87, -7.31, -7.76]}, "agreement": "The functionals agree on the sign at 300 °C, where they differ by up to 5.19 eV, or 48% of its mean size."}, "SiH3Cl": {"reaction": "1/4 TiSi2(s) + SiH3Cl(g) → 3/2 Si(s) + 1/4 TiCl4(g) + 3/2 H2(g)", "electronic energy, and free energy at 200, 300 and 400 °C with each gas at 1 bar, in eV": {"rev-vdW-DF2": [-0.28, -0.62, -0.68, -0.75], "r²SCAN+rVV10": [-0.23, -0.58, -0.64, -0.7], "optB88-vdW": [-0.35, -0.69, -0.76, -0.82], "RPBE": [-0.1, -0.44, -0.5, -0.57]}, "agreement": "The functionals agree on the sign at 300 °C, where they differ by up to 0.26 eV, or 40% of its mean size."}}, "decomposition_in_the_gas": {"method": "Single points in Gaussian bases in our DFT code, on PBE0-D3(BJ) structures, for the single steps that a search with the learned potential OrbMol-v2 found likeliest. Saddles have transition-state theory's rates, and bonds that break without one a ceiling, from rejoining at every collision. The rates are for 10 Pa of the vapour in 100 Pa of N2, and are forward ones alone, so less is lost where the products rejoin. Surfaces, chains and routes of several steps aren't counted, and can be far faster. Against 5 measured rates of silanes' and aluminium alkyls' eliminations at high pressure, the rates were off by a mean factor of 18.1 in ωB97M-V, 19.8 in PBE0-D3(BJ) and 86.0 in r²SCAN-D4. As free-energy barriers, in ωB97M-V, 8 differences between them of over 0.2 eV (0.68 on average) were 29% off, and 100% had the right sign. So ωB97M-V missed our pass mark (tenfold, with differences under 50% off and 85% right in sign). No transition metal's rate was checked, nor the slowing at low pressure. These rates aren't in the simulation.", "Ti(C6H6)2": {"fastest_at_400_°C": "Ti(C6H6)2 → Ti(C6H6) + C6H6", "doubts": ["Some of these results are doubtful; see the notes after them."], "log10 of a ceiling on the calculated channels' forward rate per second at 200, 300 and 400 °C": {"ωB97M-V": [-10.7, -5.3, -1.5], "PBE0-D3(BJ)": [-13.1, -7.3, -3.2], "r²SCAN-D4": [-14.2, -8.2, -4.0], "ωB97M(2)": [-18.5, -11.7, -7.0], "CCSD(T)": [-18.9, -12.1, -7.3]}, "notes_on_the_results": {"doubts": ["The fastest channel, Ti(C6H6)2 → Ti(C6H6) + C6H6, needs a change of spin, so its real rate may be lower by many powers of ten.", "ωB97M-V's energy of Ti(C6H6)2 → Ti(C6H6) + C6H6 is 75 kJ/mol below CCSD(T)'s 360 (both electronic), so the main value is unsure.", "The energy of Ti(C6H6)2 → Ti(C6H6) + C6H6 by ωB97M(2) lies 39 kJ/mol outside the other functionals' 286 to 318 (all electronic). Either side may be wrong."]}}, "SiH3Cl": {"fastest_at_400_°C": "SiH3Cl → SiHCl + H2", "log10 of the calculated channels' forward rate per second at 200, 300 and 400 °C": {"ωB97M-V": [-16.1, -11.2, -7.7], "PBE0-D3(BJ)": [-14.9, -10.2, -6.9], "r²SCAN-D4": [-14.4, -9.8, -6.6], "ωB97M(2)": [-17.2, -12.1, -8.5], "CCSD(T)": [-16.5, -11.5, -8.0]}}}}, "simulated_growth": {"about": "Simulated every 25 °C. Growth is the metal's atoms a nm² in the last cycle, and counts from 0.15. It's unlimited, as in chemical vapour deposition, if it's over 30 or if a dose of the precursor by itself still deposits over a quarter as much after 200 to 1,900 s of it, on the shared steps, which lack any traps or routes that this cycle's add. That deposit may then still be changing, by tenfold or more. What one reactant deposits otherwise is named at about that share, and etching is a net loss of the metal. Such rates assume an endless supply of gas. Self-limited growth needn't be saturated, since the cycle may clear the residues that stop a reactant by itself. A window is where growth is self-limited, the metal's share of the deposit is within 9 at.% of the film's, the precursor doesn't go on depositing with its residues, and no foreign solid is named. One is named only if it's favoured at the end of every dose (in unlimited growth, of the precursor's), among the elements and the incomplete set of compounds, nearly all binary, that were calculated. The face also has to hold over one atom a nm² of each of its foreign elements, even if only in whole ligands, so a solid may be favoured within a window too. Of several, the one that gains most for each of its atoms is named, though another may be more stable. All four functionals put every checked deposition from a halide, a carbonyl or RuO4 too far uphill, by about half of its enthalpy's mean size, so a lack of growth, or etching, may be false even where they agree.", "doubt": "Any metal from the precursor by itself grows at this compound face's rates, though it would soon cover the face, so such growth may be false. The precursor's carbon has no sink in the model's main runs, so any that stays shuts the face, and limits the growth by assumption. A lack of deposition by the precursor alone, or a window's upper end, is therefore no sign that it's stable. In the other limit, if its carbon can also become graphite with no barrier, which may be too easy, the precursor alone first goes on depositing at 400 °C in rev-vdW-DF2. Only bare C atoms and chains become graphite, so any other fragments can jam the face, and delay that by over 100 K. Near or below the simulated amounts of SiCl*, DFT's layers rebuild the face or react, so their saturation is unsure, and a real face may go on reacting.", "rev-vdW-DF2": {"outcomes": {"50 to 475 °C": "no growth of TiSi2, with solid SiC favoured", "500 to 525 °C": "no growth of TiSi2, with solid C favoured", "550 to 600 °C": "self-limited growth, with solid C favoured", "625 to 650 °C": "self-limited growth, with solid C favoured; the precursor by itself deposits more if its residues can form TiC"}, "°C": [100, 150, 200, 250, 300, 350, 400], "Ti in a cycle": [0, 0, 0, 0, 0, 0.0098, 0], "Si in a cycle": [0, 0, 0, 0, 0, 0.02, 0], "Ti from the precursor alone, with no sink for its carbon": [0, 0, 0, 0, 0, 0.013, 0.015], "Ti from the precursor alone, if its residues can form solids, and its carbon graphite, with no barrier": [0, 0, 0, 0, 0, 0.014, 0.26], "still_changing_in_the_last_cycle": "350 °C", "C left in broken ligands by its first dose": [0.045, 0.071, 0.1, 0.14, 0.22, 1.0, 7.7], "at_400_°C_where_the_cycles_give_no_growth": {"left_on_each_nm2": {"Si*": 15, "CHCC*": 4.9, "C2*": 0.29, "CCHCHC*": 0.13}, "most_limiting_step": "C2H2* → C2H2(g), in the dose and purge of SiH3Cl. Its barrier on the bare face is 2.42 eV. Made ten times faster both ways, it raises the growth a few cycles later from 0.0011 to 0.006, the most of 18 tried that pile up no residue. Over the last 20 of 200 more cycles the mean growth is 0.013 with that haste, and 0.00093 without."}}, "r²SCAN+rVV10": {"outcomes": {"50 to 75 °C": "no growth of TiSi2, with solid TiCl3 favoured", "100 to 525 °C": "no growth of TiSi2, with solid SiC favoured", "550 °C": "no growth of TiSi2, with solid C favoured", "575 to 650 °C": "self-limited growth, with solid C favoured"}, "°C": [100, 150, 200, 250, 300, 350, 400], "Ti in a cycle": [0, 0, 0, 0, 0, 0.0067, 0], "Si in a cycle": [0, 0, 0, 0, 0, 0.013, 0], "Ti from the precursor alone, with no sink for its carbon": [0, 0, 0, 0, 0, 0, 0.022], "Ti from the precursor alone, if its residues can form solids, and its carbon graphite, with no barrier": [0, 0, 0, 0, 0, 0, 0.046], "still_changing_in_the_last_cycle": "375 to 400 °C", "C left in broken ligands by its first dose": [0, 0.0061, 0.01, 0.028, 0.048, 0.18, 1.8], "at_400_°C_where_the_cycles_give_no_growth": {"left_on_each_nm2": {"Si*": 15, "CHCC*": 4.0, "CCHCHC*": 0.96, "C2*": 0.27}, "most_limiting_step": "None was confirmed. Making SiH3Cl* → SiH2Cl* + H* ten times faster both ways raises the growth a few cycles later from 0.00065 to 0.0012, the most of 16 tried that pile up no residue, but that gain fades. Over the last 20 of 200 more cycles the mean growth is 0.00018 with that haste, and 0.00017 without. No other step was followed so long."}}, "optB88-vdW": {"outcomes": {"50 °C": "no growth of TiSi2, with solid TiCl3 favoured", "75 to 450 °C": "no growth of TiSi2, with solid SiC favoured", "475 to 500 °C": "no growth of TiSi2, with solid C favoured", "525 to 650 °C": "self-limited growth, with solid C favoured; the precursor by itself deposits more if its residues can form TiC"}, "°C": [100, 150, 200, 250, 300, 350, 400], "Ti in a cycle": [0, 0, 0, 0, 0.0069, 0.022, 0.014], "Si in a cycle": [0, 0, 0, 0, 0.014, 0.045, 0.029], "Ti from the precursor alone, with no sink for its carbon": [0, 0, 0, 0, 0, 0.021, 0], "Ti from the precursor alone, if its residues can form solids, and its carbon graphite, with no barrier": [0, 0, 0, 0, 0, 0.066, 0.96], "still_changing_in_the_last_cycle": "325 to 400 °C", "C left in broken ligands by its first dose": [0, 0, 0, 0.015, 0.031, 0.2, 2.0], "at_400_°C_where_the_cycles_give_no_growth": {"left_on_each_nm2": {"Si*": 15, "CHCC*": 5.0, "C2*": 0.15, "CCHCHC*": 0.073}, "most_limiting_step": "C2H2* → C2H2(g), in the dose and purge of SiH3Cl. Its barrier on the bare face is 2.34 eV. Made ten times faster both ways, it raises the growth a few cycles later from 0.014 to 0.064, the most of 16 tried that pile up no residue. Over the last 20 of 200 more cycles the mean growth is 0.068 with that haste, and 0.014 without."}}, "RPBE": {"outcomes": {"50 to 650 °C": "no growth of TiSi2"}, "°C": [100, 150, 200, 250, 300, 350, 400], "Ti in a cycle": [0, 0, 0, 0, 0, 0, 0], "Si in a cycle": [0, 0, 0, 0, 0, 0, 0.013], "Ti from the precursor alone, with no sink for its carbon": [0, 0, 0, 0, 0, 0, 0], "Ti from the precursor alone, if its residues can form solids, and its carbon graphite, with no barrier": [0, 0, 0, 0, 0, 0, 0], "still_changing_in_the_last_cycle": "450 and 625 °C", "C left in broken ligands by its first dose": [0, 0, 0, 0, 0, 0, 0], "at_400_°C_where_the_cycles_give_no_growth": {"left_on_each_nm2": {"Si*": 3.8}, "most_limiting_step": "Ti(C6H6)2* → Ti(C6H6)* + C6H6*, in the dose and purge of Ti(C6H6)2. Its barrier on the bare face is 0.31 eV. Made ten times faster both ways, it raises the growth a few cycles later from -0.0033 to 0.0054, the most of 15 tried that pile up no residue. Over the last 20 of 200 more cycles the mean growth is 0.0055 with that haste, and -1.6e-05 without."}}, "rev-vdW-DF2, if every adsorbate crowds every other": {"50 to 100 °C": "no growth of TiSi2, with solid SiC favoured", "125 to 250 °C": "no growth of TiSi2, with solid C favoured", "275 °C": "no growth of TiSi2, with solid SiC favoured", "300 to 375 °C": "no growth of TiSi2, with solid C favoured", "400 to 525 °C": "no growth of TiSi2", "550 °C": "no growth of TiSi2; the precursor by itself deposits more if its residues can form TiC", "575 to 650 °C": "no growth of TiSi2"}, "rev-vdW-DF2, if a metal atom can join or leave the film with one halogen, as at a kink": {"50 to 475 °C": "no growth of TiSi2, with solid SiC favoured", "500 to 525 °C": "no growth of TiSi2, with solid C favoured", "550 to 600 °C": "self-limited growth, with solid C favoured", "625 to 650 °C": "self-limited growth, with solid C favoured; the precursor by itself deposits more if its residues can form TiC"}}, "one_simulated_cycle": {"about": "Cycle 17 of rev-vdW-DF2's simulation at 550 °C, on each nm². Only the largest amounts are given.", "doses": [{"dose": "Ti(C6H6)2", "gases_given_off_less_taken_up": {"C6H6(g)": 0.16, "C2H2(g)": 0.16, "Ti(C6H6)2(g)": -0.16, "H2(g)": 0.14}, "left_after_its_purge": {"Si*": 14, "CHCC*": 3.5, "C2*": 2.3, "C*": 0.2}, "change_in_solids": {"TiSi2(s)": 0.15}}, {"dose": "SiH3Cl", "gases_given_off_less_taken_up": {"H2(g)": 0.8, "SiH3Cl(g)": -0.63, "SiCl2(g)": 0.31, "C2H2(g)": 0.29}, "left_after_its_purge": {"Si*": 15, "CHCC*": 3.2, "C2*": 2.4, "C*": 0.29}, "change_in_solids": {}}]}, "simulated_window_up_to_400_°C": {"rev-vdW-DF2": "none", "r²SCAN+rVV10": "none", "optB88-vdW": "none", "RPBE": "none", "agreement": "No functional has one.", "rev-vdW-DF2, if every adsorbate crowds every other": "none", "rev-vdW-DF2, if a metal atom can join or leave the film with one halogen, as at a kink": "none"}}